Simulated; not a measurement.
{"formula": "ZrS", "space_group": "I4_1md", "property": "spin–orbit splittings at the band edges", "method": {"name": "r²SCAN with spin–orbit coupling", "program": "dft", "known_error": "In our tests on 11 semiconductors with no atom heavier than tellurium, r²SCAN's split-off energies were typically 5% under the measured ones (in Carrier and Wei, arXiv:cond-mat/0403409), while its gaps are usually too narrow, and its spin splittings have had only one test against measurement (Sakano et al., arXiv:1205.3005)."}, "notes": ["The bands, and so the gap, were made self-consistent with spin–orbit coupling, with no atom moved.", "Coordinates of k are in the reciprocal axes of the conventional cell."], "caution": "Some of these results are doubtful; see the notes after them.", "structure": {"cell": {"a": 3.445, "c": 12.059}, "sites": [["Zr", "4a", 0, 0, 0], ["S", "4a", 0, 0, 0.4165]], "relaxed_in": "r²SCAN", "starting_structure": "a calculated one from the Alexandria database"}, "values": {"r²SCAN_gap_without_the_coupling_eV": 0.17, "r²SCAN_gap_with_the_coupling_eV": 0.11, "valence_top_at": "near k = (0.31, 0, 1)", "conduction_bottom_at": "near k = (0.35, 0, 1)", "valence_spin_splitting_meV": 71, "conduction_spin_splitting_meV": 43}, "measured": ["Measured on ZrS (NaCl type, Fm-3m): band gap 0 eV (a metal, no gap)."], "ground_state": {"method": "r²SCAN", "program": "dft", "energy_above_hull_meV_per_atom": 16, "magnetic_order": "none"}, "notes_on_the_results": {"notes": ["In so narrow a gap the coupling may have inverted the bands, which this calculation doesn't check.", "Without the coupling, neither edge is a threefold level that lies clear of the other bands, so no split-off energy is given.", "Spins at the valence edge: the band's two branches lie 71 meV apart. The edge is a valley away from the k-points at which time reversal makes them meet, so it has no linear coefficient.", "Spins at the conduction edge: the band's two branches lie 43 meV apart. The edge is a valley away from the k-points at which time reversal makes them meet, so it has no linear coefficient. Of such points the band comes nearest to the edge at the zone-boundary point k = (0.5, 0, 0.5), 394 meV higher, near which its branches part by 2αk, with α of 0.16 eV Å along [3 0 −1], 0.08 along [0 1 0], and next to nothing at right angles to both.", "The remaining notes are on the crystal's structure and ground state.", "The crystal lies 16 meV per atom above another structure of this formula, one built by analogy with a form of HfS, in space group P-6m2.", "In r²SCAN, a gap as narrow as this crystal's is often half the real one, or less."]}, "run_times": {"this_property": ["r²SCAN+SOC single point with band energies (4 atoms, 243 k-points, with a search for the band edges over many further k-points): 23 s on 4 vCPUs (AMD EPYC)."]}}